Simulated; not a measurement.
{"material": "amorphous Ca₂Y₂O₅ on 4H-SiC", "family": "amorphous insulators on GaN and silicon carbide", "design": {"channel": "4H-SiC", "host": "Y", "guest": "Ca", "share": 0.5, "nitrogen": 0}, "what": "one periodic stack of amorphous Ca₂Y₂O₅ and 4H-SiC(0001), with two interfaces", "formula": "Ca22Y22C120H24O67Si120", "method": "Quenched from the melt with the learned potential PET-MAD, and partly relaxed in r²SCAN with the channel's inner planes held. The barriers use this stack's line-up, HSE06 edges for the channel, and dielectric-dependent PBE0 edges for the vibrating glass. The channel is two mirrored halves, whose backs are capped with hydrogen and face each other across a gap.", "check_against_measurements": {"summary": "Barriers for holes were compared with 18 photoemission values from three groups, mostly of simple oxides on GaN. A change of insulator within one group's values was 0.63 eV off, against 1.03 eV for predicting no change, but among the metal oxides alone it was hardly better than predicting no change. Barriers for electrons failed the same check (1.6 eV off, no better than no change), and oxynitrides, the interface's own dipole and the other properties are unchecked.", "properties": {"barrier for holes": {"bar": "missed, with an error in a change of 0.63 eV, where 0.5 was allowed and predicting no change gives 1.03", "least_change_taken_as_resolved": "0.65 eV"}}, "failed": {"barrier for electrons": "an error in a change of 1.63 eV, against a bar of 0.50 and 1.60 for predicting no change"}}, "known_limit": "Against 12 measured cases on GaN and SiC, ten of this method's conduction edges were within about 0.8 eV, as often high as low. MgO's was about 3 eV too low, and that of an oxide of Al and Ti 1.5 eV too high. So a change in the barrier for electrons between insulators was no better than predicting none.", "caveats": ["By our own rule, a cell is partly crystallised if its cations' strongest Bragg peak is over half a perfect crystal's. Glassy ones have 0.15 to 0.4 of it, and some lie between.", "The hybrid's gaps of these glasses can miss those of real films by about 2 eV either way. Silica's is 9.9 eV against a measured 8.9 (Afanas'ev and Stesmans, 2000), and MgO's barriers on GaN are 2.3 eV for holes and 0.1 for electrons, against a measured 1.2 and 2.8 (Supardan and colleagues, 2019)."], "quench_ps": 13.8, "partly_crystallised": false, "strongest_bragg_peak_of_the_cations": 0.271, "barriers_ev": {"electrons": -0.056, "holes": 2.247}, "r2scan_gap_at_one_k_point_ev": 1.564, "largest_force_left_ev_angstrom": 0.128, "structure_from_learned_potential": {"lattice_angstrom": [[9.228, 5.328, 0.0], [-9.228, 5.328, 0.0], [0.0, 0.0, 48.491]], "sites_fractional": [["Si", 0.0006, 0.4992, 0.5656], ["Si", 0.1584, 0.8329, 0.5649], ["Si", 0.9979, 0.0002, 0.5668], ["Si", 0.1703, 0.3316, 0.5666], ["Si", 0.325, 0.6638, 0.5671], ["Si", 0.3368, 0.1675, 0.5655], ["Si", 0.4994, 0.508, 0.5656], ["Si", 0.6696, 0.8448, 0.565], ["Si", 0.4889, 0.9899, 0.5665], ["Si", 0.6665, 0.3398, 0.5667], ["Si", 0.8296, 0.6629, 0.5664], ["Si", 0.833, 0.1682, 0.5571], ["C", 0.1635, 0.6669, 0.5524], ["C", 0.3305, 0.9985, 0.552], ["C", 0.1668, 0.1648, 0.5531], ["C", 0.3294, 0.5008, 0.5526], ["C", 0.495, 0.8296, 0.5528], ["C", 0.5013, 0.3383, 0.5527], ["C", 0.6681, 0.6733, 0.5527], ["C", 0.8365, 0.0038, 0.5508], ["C", 0.6615, 0.1652, 0.5544], ["C", 0.8334, 0.4984, 0.5524], ["C", 0.9933, 0.8331, 0.5524], ["C", 0.0026, 0.3335, 0.5522], ["Si", 0.1663, 0.667, 0.5136], ["Si", 0.3324, 0.9992, 0.5134], ["Si", 0.167, 0.1661, 0.5139], ["Si", 0.3328, 0.5004, 0.5137], ["Si", 0.4979, 0.8315, 0.5137], ["Si", 0.5004, 0.3348, 0.5137], ["Si", 0.6669, 0.6679, 0.5138], ["Si", 0.8344, 0.9997, 0.5121], ["Si", 0.6646, 0.1663, 0.5132], ["Si", 0.8332, 0.5003, 0.5136], ["Si", 0.9986, 0.8333, 0.5136], ["Si", 0.0017, 0.3341, 0.5126], ["C", 0.1667, 0.5, 0.5004], ["C", 0.3333, 0.8333, 0.5004], ["C", 0.1667, 1.0, 0.5004], ["C", 0.3333, 0.3333, 0.5004], ["C", 0.5, 0.6667, 0.5004], ["C", 0.5, 0.1667, 0.5004], ["C", 0.6667, 0.5, 0.5004], ["C", 0.8333, 0.8333, 0.5004], ["C", 0.6667, 1.0, 0.5004], ["C", 0.8333, 0.3333, 0.5004], ["C", 0.0, 0.6667, 0.5004], ["C", 0.0, 0.1667, 0.5004], ["Si", 0.1667, 0.5, 0.4613], ["Si", 0.3333, 0.8333, 0.4613], ["Si", 0.1667, 1.0, 0.4613], ["Si", 0.3333, 0.3333, 0.4613], ["Si", 0.5, 0.6667, 0.4613], ["Si", 0.5, 0.1667, 0.4613], ["Si", 0.6667, 0.5, 0.4613], ["Si", 0.8333, 0.8333, 0.4613], ["Si", 0.6667, 1.0, 0.4613], ["Si", 0.8333, 0.3333, 0.4613], ["Si", 0.0, 0.6667, 0.4613], ["Si", 0.0, 0.1667, 0.4613], ["C", 0.1667, 0.6667, 0.4483], ["C", 0.3333, 0.0, 0.4483], ["C", 0.1667, 0.1667, 0.4483], ["C", 0.3333, 0.5, 0.4483], ["C", 0.5, 0.8333, 0.4483], ["C", 0.5, 0.3333, 0.4483], ["C", 0.6667, 0.6667, 0.4483], ["C", 0.8333, 0.0, 0.4483], ["C", 0.6667, 0.1667, 0.4483], ["C", 0.8333, 0.5, 0.4483], ["C", 0.0, 0.8333, 0.4483], ["C", 0.0, 0.3333, 0.4483], ["Si", 0.1667, 0.6667, 0.4094], ["Si", 0.3333, 0.0, 0.4094], ["Si", 0.1667, 0.1667, 0.4094], ["Si", 0.3333, 0.5, 0.4094], ["Si", 0.5, 0.8333, 0.4094], ["Si", 0.5, 0.3333, 0.4094], ["Si", 0.6667, 0.6667, 0.4094], ["Si", 0.8333, 0.0, 0.4094], ["Si", 0.6667, 0.1667, 0.4094], ["Si", 0.8333, 0.5, 0.4094], ["Si", 0.0, 0.8333, 0.4094], ["Si", 0.0, 0.3333, 0.4094], ["C", 1.0, 0.5, 0.3965], ["C", 0.1667, 0.8333, 0.3965], ["C", 0.0, 0.0, 0.3965], ["C", 0.1667, 0.3333, 0.3965], ["C", 0.3333, 0.6667, 0.3965], ["C", 0.3333, 0.1667, 0.3965], ["C", 0.5, 0.5, 0.3965], ["C", 0.6667, 0.8333, 0.3965], ["C", 0.5, 1.0, 0.3965], ["C", 0.6667, 0.3333, 0.3965], ["C", 0.8333, 0.6667, 0.3965], ["C", 0.8333, 0.1667, 0.3965], ["Si", 1.0, 0.5, 0.3574], ["Si", 0.1667, 0.8333, 0.3574], ["Si", 0.0, 0.0, 0.3574], ["Si", 0.1667, 0.3333, 0.3574], ["Si", 0.3333, 0.6667, 0.3574], ["Si", 0.3333, 0.1667, 0.3574], ["Si", 0.5, 0.5, 0.3574], ["Si", 0.6667, 0.8333, 0.3574], ["Si", 0.5, 1.0, 0.3574], ["Si", 0.6667, 0.3333, 0.3574], ["Si", 0.8333, 0.6667, 0.3574], ["Si", 0.8333, 0.1667, 0.3574], ["C", 0.1667, 0.6667, 0.3444], ["C", 0.3333, 0.0, 0.3444], ["C", 0.1667, 0.1667, 0.3444], ["C", 0.3333, 0.5, 0.3444], ["C", 0.5, 0.8333, 0.3444], ["C", 0.5, 0.3333, 0.3444], ["C", 0.6667, 0.6667, 0.3444], ["C", 0.8333, 0.0, 0.3444], ["C", 0.6667, 0.1667, 0.3444], ["C", 0.8333, 0.5, 0.3444], ["C", 0.0, 0.8333, 0.3444], ["C", 0.0, 0.3333, 0.3444], ["H", 0.1667, 0.6667, 0.3224], ["H", 0.3333, 0.0, 0.3224], ["H", 0.1667, 0.1667, 0.3224], ["H", 0.3333, 0.5, 0.3224], ["H", 0.5, 0.8333, 0.3224], ["H", 0.5, 0.3333, 0.3224], ["H", 0.6667, 0.6667, 0.3224], ["H", 0.8333, 0.0, 0.3224], ["H", 0.6667, 0.1667, 0.3224], ["H", 0.8333, 0.5, 0.3224], ["H", 0.0, 0.8333, 0.3224], ["H", 0.0, 0.3333, 0.3224], ["Si", 0.0027, 0.4995, 0.9987], ["Si", 0.1615, 0.831, 0.9982], ["Si", 0.0018, 0.001, 0.9991], ["Si", 0.1708, 0.3354, 0.9988], ["Si", 0.3349, 0.6697, 0.998], ["Si", 0.3342, 0.1626, 0.9995], ["Si", 0.5023, 0.4985, 0.9989], ["Si", 0.6697, 0.839, 0.9985], ["Si", 0.4989, 0.0006, 0.9987], ["Si", 0.6696, 0.3337, 0.0076], ["Si", 0.832, 0.6716, 0.9987], ["Si", 0.8449, 0.1724, 0.9991], ["C", 0.1674, 0.6674, 0.0121], ["C", 0.3318, 0.9972, 0.0124], ["C", 0.1698, 0.168, 0.0123], ["C", 0.3365, 0.5024, 0.0118], ["C", 0.5014, 0.8357, 0.0119], ["C", 0.5003, 0.3313, 0.0132], ["C", 0.6656, 0.6686, 0.0123], ["C", 0.836, 0.002, 0.0127], ["C", 0.6701, 0.1661, 0.0125], ["C", 0.8357, 0.5036, 0.0123], ["C", 0.999, 0.8338, 0.0128], ["C", 0.0061, 0.3373, 0.0131], ["Si", 0.1673, 0.6669, 0.0512], ["Si", 0.3322, 0.9986, 0.0514], ["Si", 0.1667, 0.1666, 0.0514], ["Si", 0.3337, 0.501, 0.0512], ["Si", 0.4998, 0.8332, 0.0512], ["Si", 0.4991, 0.3329, 0.0526], ["Si", 0.6664, 0.6679, 0.0513], ["Si", 0.834, 0.0, 0.0515], ["Si", 0.6671, 0.1654, 0.0523], ["Si", 0.8348, 0.5018, 0.0523], ["Si", 0.9998, 0.8337, 0.0515], ["Si", 0.0019, 0.3342, 0.0517], ["C", 0.1667, 0.5, 0.0648], ["C", 0.3333, 0.8333, 0.0648], ["C", 0.1667, 1.0, 0.0648], ["C", 0.3333, 0.3333, 0.0648], ["C", 0.5, 0.6667, 0.0648], ["C", 0.5, 0.1667, 0.0648], ["C", 0.6667, 0.5, 0.0648], ["C", 0.8333, 0.8333, 0.0648], ["C", 0.6667, 1.0, 0.0648], ["C", 0.8333, 0.3333, 0.0648], ["C", 0.0, 0.6667, 0.0648], ["C", 0.0, 0.1667, 0.0648], ["Si", 0.1667, 0.5, 0.1038], ["Si", 0.3333, 0.8333, 0.1038], ["Si", 0.1667, 1.0, 0.1038], ["Si", 0.3333, 0.3333, 0.1038], ["Si", 0.5, 0.6667, 0.1038], ["Si", 0.5, 0.1667, 0.1038], ["Si", 0.6667, 0.5, 0.1038], ["Si", 0.8333, 0.8333, 0.1038], ["Si", 0.6667, 1.0, 0.1038], ["Si", 0.8333, 0.3333, 0.1038], ["Si", 0.0, 0.6667, 0.1038], ["Si", 0.0, 0.1667, 0.1038], ["C", 0.1667, 0.6667, 0.1169], ["C", 0.3333, 0.0, 0.1169], ["C", 0.1667, 0.1667, 0.1169], ["C", 0.3333, 0.5, 0.1169], ["C", 0.5, 0.8333, 0.1169], ["C", 0.5, 0.3333, 0.1169], ["C", 0.6667, 0.6667, 0.1169], ["C", 0.8333, 0.0, 0.1169], ["C", 0.6667, 0.1667, 0.1169], ["C", 0.8333, 0.5, 0.1169], ["C", 0.0, 0.8333, 0.1169], ["C", 0.0, 0.3333, 0.1169], ["Si", 0.1667, 0.6667, 0.1558], ["Si", 0.3333, 0.0, 0.1558], ["Si", 0.1667, 0.1667, 0.1558], ["Si", 0.3333, 0.5, 0.1558], ["Si", 0.5, 0.8333, 0.1558], ["Si", 0.5, 0.3333, 0.1558], ["Si", 0.6667, 0.6667, 0.1558], ["Si", 0.8333, 0.0, 0.1558], ["Si", 0.6667, 0.1667, 0.1558], ["Si", 0.8333, 0.5, 0.1558], ["Si", 0.0, 0.8333, 0.1558], ["Si", 0.0, 0.3333, 0.1558], ["C", 1.0, 0.5, 0.1686], ["C", 0.1667, 0.8333, 0.1686], ["C", 0.0, 0.0, 0.1686], ["C", 0.1667, 0.3333, 0.1686], ["C", 0.3333, 0.6667, 0.1686], ["C", 0.3333, 0.1667, 0.1686], ["C", 0.5, 0.5, 0.1686], ["C", 0.6667, 0.8333, 0.1686], ["C", 0.5, 1.0, 0.1686], ["C", 0.6667, 0.3333, 0.1686], ["C", 0.8333, 0.6667, 0.1686], ["C", 0.8333, 0.1667, 0.1686], ["Si", 1.0, 0.5, 0.2077], ["Si", 0.1667, 0.8333, 0.2077], ["Si", 0.0, 0.0, 0.2077], ["Si", 0.1667, 0.3333, 0.2077], ["Si", 0.3333, 0.6667, 0.2077], ["Si", 0.3333, 0.1667, 0.2077], ["Si", 0.5, 0.5, 0.2077], ["Si", 0.6667, 0.8333, 0.2077], ["Si", 0.5, 1.0, 0.2077], ["Si", 0.6667, 0.3333, 0.2077], ["Si", 0.8333, 0.6667, 0.2077], ["Si", 0.8333, 0.1667, 0.2077], ["C", 0.1667, 0.6667, 0.2207], ["C", 0.3333, 0.0, 0.2207], ["C", 0.1667, 0.1667, 0.2207], ["C", 0.3333, 0.5, 0.2207], ["C", 0.5, 0.8333, 0.2207], ["C", 0.5, 0.3333, 0.2207], ["C", 0.6667, 0.6667, 0.2207], ["C", 0.8333, 0.0, 0.2207], ["C", 0.6667, 0.1667, 0.2207], ["C", 0.8333, 0.5, 0.2207], ["C", 0.0, 0.8333, 0.2207], ["C", 0.0, 0.3333, 0.2207], ["H", 0.1667, 0.6667, 0.2428], ["H", 0.3333, 0.0, 0.2428], ["H", 0.1667, 0.1667, 0.2428], ["H", 0.3333, 0.5, 0.2428], ["H", 0.5, 0.8333, 0.2428], ["H", 0.5, 0.3333, 0.2428], ["H", 0.6667, 0.6667, 0.2428], ["H", 0.8333, 0.0, 0.2428], ["H", 0.6667, 0.1667, 0.2428], ["H", 0.8333, 0.5, 0.2428], ["H", 0.0, 0.8333, 0.2428], ["H", 0.0, 0.3333, 0.2428], ["Y", 0.66, 0.7978, 0.6921], ["Ca", 0.9625, 0.6327, 0.937], ["O", 0.8503, 0.1859, 0.8567], ["O", 0.4946, 0.1546, 0.7198], ["Y", 0.7675, 0.9542, 0.7709], ["Y", 0.7849, 0.1801, 0.8152], ["O", 0.8037, 0.572, 0.6575], ["O", 0.0086, 0.005, 0.9654], ["Y", 0.8674, 0.4523, 0.6316], ["Y", 0.9861, 0.2126, 0.6968], ["O", 0.2591, 0.1956, 0.8353], ["O", 0.0287, 0.2084, 0.6492], ["Y", 0.2503, 0.8113, 0.6314], ["O", 0.3116, 0.6634, 0.6014], ["Ca", 0.4982, 0.2879, 0.8152], ["O", 0.3767, 0.2671, 0.9071], ["O", 0.6604, 0.0878, 0.7672], ["Ca", 0.6976, 0.7394, 0.8226], ["Ca", 0.6934, 0.0646, 0.9393], ["O", 0.1854, 0.4195, 0.6857], ["O", 0.4254, 0.5511, 0.6551], ["O", 0.6058, 0.3837, 0.772], ["O", 0.6152, 0.7186, 0.7762], ["Ca", 0.5238, 0.724, 0.622], ["O", 0.2219, 0.0677, 0.7705], ["O", 0.1588, 0.5173, 0.7409], ["Y", 0.3079, 0.4388, 0.8257], ["O", 0.3852, 0.9507, 0.8839], ["O", 0.1424, 0.9278, 0.6526], ["O", 0.6748, 0.8488, 0.9645], ["O", 0.4733, 0.7903, 0.7163], ["Ca", 0.9314, 0.6571, 0.6967], ["O", 0.2112, 0.1676, 0.7086], ["Ca", 0.2625, 0.0784, 0.8773], ["O", 0.1648, 0.8392, 0.7157], ["O", 0.5057, 0.4786, 0.966], ["Y", 0.6227, 0.103, 0.878], ["O", 0.8459, 0.2957, 0.7103], ["O", 0.1116, 0.6018, 0.6532], ["O", 0.5004, 0.5298, 0.5984], ["Ca", 0.5511, 0.3129, 0.9406], ["O", 0.7261, 0.8134, 0.6484], ["Ca", 0.4285, 0.9477, 0.7446], ["O", 0.054, 0.0354, 0.9038], ["Y", 0.07, 0.3045, 0.7647], ["O", 0.5017, 0.0102, 0.9654], ["Y", 0.4995, 0.4819, 0.8866], ["Y", 0.0772, 0.0255, 0.808], ["Ca", 0.8424, 0.8482, 0.9354], ["O", 0.4201, 0.2566, 0.6577], ["O", 0.1762, 0.3343, 0.9648], ["O", 0.3533, 0.1681, 0.5987], ["Y", 0.1836, 0.1697, 0.9397], ["O", 0.8287, 0.6757, 0.9655], ["O", 0.5254, 0.4965, 0.839], ["Ca", 0.1619, 0.495, 0.9362], ["O", 0.7064, 0.9586, 0.8984], ["O", 0.1482, 0.6652, 0.9122], ["Ca", 0.5904, 0.4907, 0.6347], ["O", 0.8195, 0.6374, 0.5994], ["O", 0.9228, 0.8976, 0.8408], ["O", 0.6772, 0.6179, 0.9111], ["O", 0.008, 0.4799, 0.5985], ["O", 0.8243, 0.7808, 0.7162], ["Ca", 0.3033, 0.7055, 0.8789], ["Ca", 0.1797, 0.1403, 0.6273], ["O", 0.5762, 0.1475, 0.8323], ["Y", 0.2957, 0.0362, 0.6869], ["O", 0.2898, 0.4006, 0.7819], ["O", 0.9568, 0.1052, 0.7391], ["O", 0.3445, 0.1644, 0.9658], ["Y", 0.7415, 0.3072, 0.7485], ["O", 0.983, 0.0007, 0.6004], ["Ca", 0.4414, 0.8658, 0.8142], ["O", 0.3344, 0.6457, 0.8352], ["Ca", 0.3191, 0.8626, 0.9365], ["O", 0.1392, 0.8311, 0.5979], ["Ca", 0.3922, 0.2688, 0.7487], ["O", 0.9159, 0.8479, 0.7753], ["O", 0.1482, 0.825, 0.9648], ["Ca", 0.6462, 0.1394, 0.6873], ["O", 0.9297, 0.3858, 0.7816], ["Y", 0.0737, 0.6193, 0.7654], ["O", 0.8608, 0.185, 0.9666], ["O", 0.4288, 0.974, 0.6593], ["Ca", 0.239, 0.6428, 0.6995], ["Ca", 0.5151, 0.6511, 0.9405], ["O", 0.1745, 0.3275, 0.5999], ["O", 0.4692, 0.9745, 0.6], ["Ca", 0.9213, 0.8012, 0.631], ["Y", 0.8951, 0.0244, 0.873], ["O", 0.3045, 0.7724, 0.7758], ["O", 0.3617, 0.5564, 0.9026], ["O", 0.7737, 0.0272, 0.6821], ["O", 0.667, 0.3436, 0.6008], ["Y", 0.8133, 0.0479, 0.6357], ["O", 0.6619, 0.2291, 0.9134], ["O", 0.9967, 0.4969, 0.9655], ["O", 0.3373, 0.6738, 0.9639], ["O", 0.679, 0.9381, 0.8145], ["Y", 0.7092, 0.6131, 0.7518], ["Y", 0.3698, 0.3893, 0.6892], ["Y", 0.5128, 0.1534, 0.6273], ["O", 0.5053, 0.5081, 0.7244], ["O", 0.8797, 0.5613, 0.7405], ["O", 0.7374, 0.2156, 0.6424], ["Y", 0.1876, 0.4518, 0.6377], ["Ca", 0.3985, 0.6223, 0.7553], ["O", 0.9627, 0.138, 0.7969], ["Y", 0.0548, 0.9585, 0.7386], ["O", 0.6893, 0.8964, 0.5969]]}, "structure_after_r2scan": {"lattice_angstrom": [[9.228, 5.328, 0.0], [-9.228, 5.328, 0.0], [0.0, 0.0, 48.491]], "sites_fractional": [["Si", 0.9995, 0.4993, 0.5659], ["Si", 0.1581, 0.8311, 0.5651], ["Si", 0.9981, 0.9985, 0.5667], ["Si", 0.1695, 0.3295, 0.5665], ["Si", 0.3263, 0.6618, 0.5669], ["Si", 0.338, 0.1661, 0.5656], ["Si", 0.4971, 0.5045, 0.5659], ["Si", 0.6689, 0.8433, 0.5647], ["Si", 0.4877, 0.9878, 0.5663], ["Si", 0.6686, 0.3389, 0.5675], ["Si", 0.826, 0.6624, 0.5655], ["Si", 0.8321, 0.1667, 0.5578], ["C", 0.1641, 0.666, 0.5528], ["C", 0.3294, 0.9967, 0.552], ["C", 0.1673, 0.1633, 0.5533], ["C", 0.3289, 0.4986, 0.5526], ["C", 0.495, 0.8286, 0.5526], ["C", 0.5024, 0.3371, 0.5533], ["C", 0.6644, 0.671, 0.5525], ["C", 0.8366, 0.0029, 0.551], ["C", 0.6608, 0.1638, 0.5547], ["C", 0.833, 0.4982, 0.5526], ["C", 0.9931, 0.8315, 0.5524], ["C", 0.0015, 0.3328, 0.5526], ["Si", 0.1664, 0.6668, 0.5137], ["Si", 0.3321, 0.9987, 0.5135], ["Si", 0.1672, 0.1657, 0.5139], ["Si", 0.3328, 0.4999, 0.5137], ["Si", 0.4977, 0.8311, 0.5136], ["Si", 0.5009, 0.3349, 0.514], ["Si", 0.6658, 0.6674, 0.5137], ["Si", 0.8346, 0.9998, 0.5122], ["Si", 0.6647, 0.1661, 0.5132], ["Si", 0.8331, 0.5, 0.5137], ["Si", 0.9989, 0.8332, 0.5136], ["Si", 0.0013, 0.3337, 0.5128], ["C", 0.1667, 0.5, 0.5004], ["C", 0.3333, 0.8333, 0.5004], ["C", 0.1667, 1.0, 0.5004], ["C", 0.3333, 0.3333, 0.5004], ["C", 0.5, 0.6667, 0.5004], ["C", 0.5, 0.1667, 0.5004], ["C", 0.6667, 0.5, 0.5004], ["C", 0.8333, 0.8333, 0.5004], ["C", 0.6667, 1.0, 0.5004], ["C", 0.8333, 0.3333, 0.5004], ["C", 0.0, 0.6667, 0.5004], ["C", 0.0, 0.1667, 0.5004], ["Si", 0.1667, 0.5, 0.4613], ["Si", 0.3333, 0.8333, 0.4613], ["Si", 0.1667, 1.0, 0.4613], ["Si", 0.3333, 0.3333, 0.4613], ["Si", 0.5, 0.6667, 0.4613], ["Si", 0.5, 0.1667, 0.4613], ["Si", 0.6667, 0.5, 0.4613], ["Si", 0.8333, 0.8333, 0.4613], ["Si", 0.6667, 1.0, 0.4613], ["Si", 0.8333, 0.3333, 0.4613], ["Si", 0.0, 0.6667, 0.4613], ["Si", 0.0, 0.1667, 0.4613], ["C", 0.1667, 0.6667, 0.4483], ["C", 0.3333, 0.0, 0.4483], ["C", 0.1667, 0.1667, 0.4483], ["C", 0.3333, 0.5, 0.4483], ["C", 0.5, 0.8333, 0.4483], ["C", 0.5, 0.3333, 0.4483], ["C", 0.6667, 0.6667, 0.4483], ["C", 0.8333, 0.0, 0.4483], ["C", 0.6667, 0.1667, 0.4483], ["C", 0.8333, 0.5, 0.4483], ["C", 0.0, 0.8333, 0.4483], ["C", 0.0, 0.3333, 0.4483], ["Si", 0.1667, 0.6667, 0.4094], ["Si", 0.3333, 0.0, 0.4094], ["Si", 0.1667, 0.1667, 0.4094], ["Si", 0.3333, 0.5, 0.4094], ["Si", 0.5, 0.8333, 0.4094], ["Si", 0.5, 0.3333, 0.4094], ["Si", 0.6667, 0.6667, 0.4094], ["Si", 0.8333, 0.0, 0.4094], ["Si", 0.6667, 0.1667, 0.4094], ["Si", 0.8333, 0.5, 0.4094], ["Si", 0.0, 0.8333, 0.4094], ["Si", 0.0, 0.3333, 0.4094], ["C", 1.0, 0.5, 0.3965], ["C", 0.1667, 0.8333, 0.3965], ["C", 0.0, 0.0, 0.3965], ["C", 0.1667, 0.3333, 0.3965], ["C", 0.3333, 0.6667, 0.3965], ["C", 0.3333, 0.1667, 0.3965], ["C", 0.5, 0.5, 0.3965], ["C", 0.6667, 0.8333, 0.3965], ["C", 0.5, 1.0, 0.3965], ["C", 0.6667, 0.3333, 0.3965], ["C", 0.8333, 0.6667, 0.3965], ["C", 0.8333, 0.1667, 0.3965], ["Si", 1.0, 0.5, 0.3574], ["Si", 0.1667, 0.8333, 0.3574], ["Si", 0.0, 0.0, 0.3574], ["Si", 0.1667, 0.3333, 0.3574], ["Si", 0.3333, 0.6667, 0.3574], ["Si", 0.3333, 0.1667, 0.3574], ["Si", 0.5, 0.5, 0.3574], ["Si", 0.6667, 0.8333, 0.3574], ["Si", 0.5, 1.0, 0.3574], ["Si", 0.6667, 0.3333, 0.3574], ["Si", 0.8333, 0.6667, 0.3574], ["Si", 0.8333, 0.1667, 0.3574], ["C", 0.1667, 0.6667, 0.3444], ["C", 0.3333, 0.0, 0.3444], ["C", 0.1667, 0.1667, 0.3444], ["C", 0.3333, 0.5, 0.3444], ["C", 0.5, 0.8333, 0.3444], ["C", 0.5, 0.3333, 0.3444], ["C", 0.6667, 0.6667, 0.3444], ["C", 0.8333, 0.0, 0.3444], ["C", 0.6667, 0.1667, 0.3444], ["C", 0.8333, 0.5, 0.3444], ["C", 0.0, 0.8333, 0.3444], ["C", 0.0, 0.3333, 0.3444], ["H", 0.1667, 0.6667, 0.3224], ["H", 0.3333, 0.0, 0.3224], ["H", 0.1667, 0.1667, 0.3224], ["H", 0.3333, 0.5, 0.3224], ["H", 0.5, 0.8333, 0.3224], ["H", 0.5, 0.3333, 0.3224], ["H", 0.6667, 0.6667, 0.3224], ["H", 0.8333, 0.0, 0.3224], ["H", 0.6667, 0.1667, 0.3224], ["H", 0.8333, 0.5, 0.3224], ["H", 0.0, 0.8333, 0.3224], ["H", 0.0, 0.3333, 0.3224], ["Si", 0.0028, 0.4993, 0.9988], ["Si", 0.1633, 0.8319, 0.9992], ["Si", 0.0021, 0.0016, 0.9995], ["Si", 0.1698, 0.334, 0.9986], ["Si", 0.3366, 0.6692, 0.9985], ["Si", 0.3349, 0.1626, 0.9993], ["Si", 0.5018, 0.4964, 0.9992], ["Si", 0.6683, 0.8369, 0.9986], ["Si", 0.5002, 0.0005, 0.0001], ["Si", 0.6692, 0.3336, 0.0081], ["Si", 0.8317, 0.6721, 0.9987], ["Si", 0.8411, 0.1717, 0.9987], ["C", 0.1681, 0.6668, 0.0121], ["C", 0.3325, 0.9978, 0.0128], ["C", 0.1703, 0.1679, 0.0123], ["C", 0.3359, 0.5009, 0.0118], ["C", 0.5019, 0.8347, 0.0125], ["C", 0.5, 0.3303, 0.0135], ["C", 0.6653, 0.6675, 0.0122], ["C", 0.8352, 0.0018, 0.0123], ["C", 0.6701, 0.1668, 0.0131], ["C", 0.8359, 0.5038, 0.012], ["C", 0.9993, 0.8339, 0.0128], ["C", 0.0046, 0.3357, 0.0126], ["Si", 0.1675, 0.6665, 0.0512], ["Si", 0.3322, 0.9988, 0.0516], ["Si", 0.1669, 0.1665, 0.0514], ["Si", 0.3336, 0.5007, 0.0511], ["Si", 0.4998, 0.8328, 0.0514], ["Si", 0.499, 0.3325, 0.0528], ["Si", 0.6663, 0.6677, 0.0513], ["Si", 0.8338, 0.0001, 0.0513], ["Si", 0.6672, 0.1658, 0.0526], ["Si", 0.8346, 0.5016, 0.0523], ["Si", 0.9996, 0.8337, 0.0515], ["Si", 0.0017, 0.3338, 0.0514], ["C", 0.1667, 0.5, 0.0648], ["C", 0.3333, 0.8333, 0.0648], ["C", 0.1667, 1.0, 0.0648], ["C", 0.3333, 0.3333, 0.0648], ["C", 0.5, 0.6667, 0.0648], ["C", 0.5, 0.1667, 0.0648], ["C", 0.6667, 0.5, 0.0648], ["C", 0.8333, 0.8333, 0.0648], ["C", 0.6667, 1.0, 0.0648], ["C", 0.8333, 0.3333, 0.0648], ["C", 0.0, 0.6667, 0.0648], ["C", 0.0, 0.1667, 0.0648], ["Si", 0.1667, 0.5, 0.1038], ["Si", 0.3333, 0.8333, 0.1038], ["Si", 0.1667, 1.0, 0.1038], ["Si", 0.3333, 0.3333, 0.1038], ["Si", 0.5, 0.6667, 0.1038], ["Si", 0.5, 0.1667, 0.1038], ["Si", 0.6667, 0.5, 0.1038], ["Si", 0.8333, 0.8333, 0.1038], ["Si", 0.6667, 1.0, 0.1038], ["Si", 0.8333, 0.3333, 0.1038], ["Si", 0.0, 0.6667, 0.1038], ["Si", 0.0, 0.1667, 0.1038], ["C", 0.1667, 0.6667, 0.1169], ["C", 0.3333, 0.0, 0.1169], ["C", 0.1667, 0.1667, 0.1169], ["C", 0.3333, 0.5, 0.1169], ["C", 0.5, 0.8333, 0.1169], ["C", 0.5, 0.3333, 0.1169], ["C", 0.6667, 0.6667, 0.1169], ["C", 0.8333, 0.0, 0.1169], ["C", 0.6667, 0.1667, 0.1169], ["C", 0.8333, 0.5, 0.1169], ["C", 0.0, 0.8333, 0.1169], ["C", 0.0, 0.3333, 0.1169], ["Si", 0.1667, 0.6667, 0.1558], ["Si", 0.3333, 0.0, 0.1558], ["Si", 0.1667, 0.1667, 0.1558], ["Si", 0.3333, 0.5, 0.1558], ["Si", 0.5, 0.8333, 0.1558], ["Si", 0.5, 0.3333, 0.1558], ["Si", 0.6667, 0.6667, 0.1558], ["Si", 0.8333, 0.0, 0.1558], ["Si", 0.6667, 0.1667, 0.1558], ["Si", 0.8333, 0.5, 0.1558], ["Si", 0.0, 0.8333, 0.1558], ["Si", 0.0, 0.3333, 0.1558], ["C", 1.0, 0.5, 0.1686], ["C", 0.1667, 0.8333, 0.1686], ["C", 0.0, 0.0, 0.1686], ["C", 0.1667, 0.3333, 0.1686], ["C", 0.3333, 0.6667, 0.1686], ["C", 0.3333, 0.1667, 0.1686], ["C", 0.5, 0.5, 0.1686], ["C", 0.6667, 0.8333, 0.1686], ["C", 0.5, 1.0, 0.1686], ["C", 0.6667, 0.3333, 0.1686], ["C", 0.8333, 0.6667, 0.1686], ["C", 0.8333, 0.1667, 0.1686], ["Si", 1.0, 0.5, 0.2077], ["Si", 0.1667, 0.8333, 0.2077], ["Si", 0.0, 0.0, 0.2077], ["Si", 0.1667, 0.3333, 0.2077], ["Si", 0.3333, 0.6667, 0.2077], ["Si", 0.3333, 0.1667, 0.2077], ["Si", 0.5, 0.5, 0.2077], ["Si", 0.6667, 0.8333, 0.2077], ["Si", 0.5, 1.0, 0.2077], ["Si", 0.6667, 0.3333, 0.2077], ["Si", 0.8333, 0.6667, 0.2077], ["Si", 0.8333, 0.1667, 0.2077], ["C", 0.1667, 0.6667, 0.2207], ["C", 0.3333, 0.0, 0.2207], ["C", 0.1667, 0.1667, 0.2207], ["C", 0.3333, 0.5, 0.2207], ["C", 0.5, 0.8333, 0.2207], ["C", 0.5, 0.3333, 0.2207], ["C", 0.6667, 0.6667, 0.2207], ["C", 0.8333, 0.0, 0.2207], ["C", 0.6667, 0.1667, 0.2207], ["C", 0.8333, 0.5, 0.2207], ["C", 0.0, 0.8333, 0.2207], ["C", 0.0, 0.3333, 0.2207], ["H", 0.1667, 0.6667, 0.2428], ["H", 0.3333, 0.0, 0.2428], ["H", 0.1667, 0.1667, 0.2428], ["H", 0.3333, 0.5, 0.2428], ["H", 0.5, 0.8333, 0.2428], ["H", 0.5, 0.3333, 0.2428], ["H", 0.6667, 0.6667, 0.2428], ["H", 0.8333, 0.0, 0.2428], ["H", 0.6667, 0.1667, 0.2428], ["H", 0.8333, 0.5, 0.2428], ["H", 0.0, 0.8333, 0.2428], ["H", 0.0, 0.3333, 0.2428], ["Y", 0.6676, 0.7713, 0.69], ["Ca", 0.9774, 0.6492, 0.9386], ["O", 0.8597, 0.1643, 0.8568], ["O", 0.51, 0.1415, 0.7198], ["Y", 0.7748, 0.9418, 0.7701], ["Y", 0.7992, 0.171, 0.8142], ["O", 0.8283, 0.556, 0.6563], ["O", 0.0089, 0.0075, 0.9658], ["Y", 0.887, 0.4193, 0.6358], ["Y", 0.9977, 0.1941, 0.6949], ["O", 0.2618, 0.1778, 0.8354], ["O", 0.0353, 0.2077, 0.6478], ["Y", 0.2599, 0.803, 0.6302], ["O", 0.3183, 0.659, 0.6015], ["Ca", 0.5186, 0.286, 0.8142], ["O", 0.3572, 0.2478, 0.9049], ["O", 0.6765, 0.0812, 0.7674], ["Ca", 0.703, 0.7225, 0.8208], ["Ca", 0.6829, 0.0459, 0.9388], ["O", 0.2028, 0.4009, 0.6846], ["O", 0.4543, 0.563, 0.6587], ["O", 0.6188, 0.3737, 0.7707], ["O", 0.6269, 0.7064, 0.7752], ["Ca", 0.5324, 0.7185, 0.622], ["O", 0.2316, 0.0525, 0.7702], ["O", 0.1735, 0.5051, 0.7386], ["Y", 0.3036, 0.4072, 0.8224], ["O", 0.3884, 0.9111, 0.8623], ["O", 0.1505, 0.9166, 0.6535], ["O", 0.6703, 0.8421, 0.9645], ["O", 0.4948, 0.7879, 0.7161], ["Ca", 0.9527, 0.6544, 0.6955], ["O", 0.2265, 0.1574, 0.7096], ["Ca", 0.2697, 0.0557, 0.8755], ["O", 0.1792, 0.8295, 0.7166], ["O", 0.5041, 0.4714, 0.9665], ["Y", 0.6192, 0.0669, 0.8729], ["O", 0.8549, 0.2708, 0.7089], ["O", 0.1362, 0.5912, 0.6539], ["O", 0.4925, 0.5198, 0.5991], ["Ca", 0.5453, 0.3107, 0.936], ["O", 0.7417, 0.7927, 0.6463], ["Ca", 0.4351, 0.9339, 0.7454], ["O", 0.0503, 0.0102, 0.9046], ["Y", 0.0773, 0.2888, 0.762], ["O", 0.5073, 0.0106, 0.967], ["Y", 0.471, 0.4572, 0.8839], ["Y", 0.084, 0.0064, 0.8069], ["Ca", 0.8477, 0.8589, 0.9367], ["O", 0.4199, 0.2383, 0.6577], ["O", 0.174, 0.3312, 0.9646], ["O", 0.3579, 0.1643, 0.5988], ["Y", 0.1832, 0.1655, 0.9391], ["O", 0.8293, 0.6797, 0.9653], ["O", 0.5247, 0.4832, 0.8365], ["Ca", 0.1697, 0.5015, 0.9376], ["O", 0.7153, 0.9322, 0.8992], ["O", 0.1624, 0.6827, 0.9132], ["Ca", 0.6306, 0.5073, 0.6307], ["O", 0.8055, 0.6412, 0.5983], ["O", 0.9291, 0.8763, 0.8397], ["O", 0.6377, 0.5432, 0.9116], ["O", 0.0049, 0.4844, 0.5991], ["O", 0.8364, 0.7655, 0.7151], ["Ca", 0.2788, 0.6749, 0.8765], ["Ca", 0.1854, 0.1314, 0.6268], ["O", 0.62, 0.1794, 0.8334], ["Y", 0.3072, 0.0245, 0.6869], ["O", 0.2984, 0.382, 0.7785], ["O", 0.9621, 0.0854, 0.7382], ["O", 0.3451, 0.1643, 0.9654], ["Y", 0.7482, 0.2925, 0.7462], ["O", 0.9846, 0.9965, 0.6007], ["Ca", 0.4274, 0.8293, 0.8176], ["O", 0.3121, 0.5994, 0.8351], ["Ca", 0.3301, 0.8665, 0.9396], ["O", 0.1395, 0.8275, 0.5984], ["Ca", 0.4007, 0.2567, 0.7486], ["O", 0.9255, 0.8342, 0.7749], ["O", 0.1532, 0.8277, 0.9657], ["Ca", 0.6499, 0.0988, 0.6873], ["O", 0.9438, 0.374, 0.7797], ["Y", 0.0847, 0.6032, 0.763], ["O", 0.8455, 0.1829, 0.966], ["O", 0.4353, 0.959, 0.6592], ["Ca", 0.2641, 0.6293, 0.6974], ["Ca", 0.5188, 0.6374, 0.9395], ["O", 0.1741, 0.3218, 0.5997], ["O", 0.465, 0.9678, 0.5998], ["Ca", 0.9411, 0.7898, 0.629], ["Y", 0.9004, 0.0005, 0.8722], ["O", 0.3116, 0.754, 0.7761], ["O", 0.3519, 0.5458, 0.9035], ["O", 0.7893, 0.003, 0.6805], ["O", 0.6762, 0.3406, 0.6019], ["Y", 0.8245, 0.0297, 0.6339], ["O", 0.577, 0.1392, 0.9103], ["O", 0.9983, 0.4998, 0.9654], ["O", 0.3432, 0.6743, 0.9644], ["O", 0.6782, 0.9231, 0.8156], ["Y", 0.723, 0.6016, 0.7506], ["Y", 0.3898, 0.378, 0.6884], ["Y", 0.5197, 0.148, 0.6272], ["O", 0.5204, 0.5, 0.7238], ["O", 0.8899, 0.5449, 0.7382], ["O", 0.7368, 0.186, 0.6423], ["Y", 0.2145, 0.4479, 0.6375], ["Ca", 0.4113, 0.6096, 0.7543], ["O", 0.9758, 0.1264, 0.7959], ["Y", 0.0647, 0.9449, 0.7381], ["O", 0.6885, 0.8934, 0.5969]]}, "definitions": "The barrier for holes is the channel's valence edge less the insulator's, and that for electrons is the insulator's conduction edge less the channel's. By our own rule, the glass's valence edge passes over one filled level for every 20 anions, which in oxides usually puts it 0.2 to 0.7 eV under the highest, and with nitrogen can put it further. Its conduction edge passes over up to as many empty levels that are spread over fewer than ten atoms.", "run_times": ["r²SCAN and HSE06 on the channel's crystal (8 atoms): 8 s on 16 vCPUs (Intel Xeon).", "melt, quench and vibrations of the glass with PET-MAD, 6 runs (108 atoms): 1,524 to 2,472 s each on 4 vCPUs (AMD EPYC).", "r²SCAN relaxation of the glass in the DFT code, 6 runs (108 atoms): 68 to 1,044 s each on 16 vCPUs (AMD EPYC, Intel Xeon).", "levels of the glass in the DFT code, once with HSE06 and twice with dielectric-dependent PBE0, 6 runs (108 atoms): 237 to 652 s each on 16 vCPUs (AMD EPYC, Intel Xeon).", "melt and quench of the insulator on the channel with PET-MAD, 10 runs (279 atoms): 643 to 1,444 s each on 16 vCPUs (AMD EPYC, Intel Xeon).", "r²SCAN relaxation of the stack in the DFT code, 10 runs (375 atoms): 232 to 498 s each on 16 vCPUs (AMD EPYC, Intel Xeon)."]}